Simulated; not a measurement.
{"formula": "Tl4ScCl7", "space_group": "C2/m", "property": "orbital make-up of the electronic states", "method": {"name": "r²SCAN+rVV10, with Löwdin's projections of the states", "program": "our DFT code", "known_error": "In our tests on 61 crystals, our DFT code and VASP agreed within 0.05 eV on a centre and 1 point on a share nine times in ten, but another choice of orbitals often changes a share by 10 to 60% of itself, and typically moves a centre by 0.1 eV, or by 0.3 for an early metal's d and 0.7 for a metal's p."}, "notes": ["Our DFT code projects the states on free atoms' orbitals, made orthogonal by Löwdin's method, and our own script averages over energy, so counts and shares are approximate.", "A shell's centre is the mean energy of the middle 80% of its filled states, over all its element's atoms, and its marks are the means around their 10% and 90% points. Its count includes its share of the bonds, so a formally empty shell has one too.", "Energies are from the valence-band top, and states are counted down to −17 eV. A shell may have gaps between its marks, so its centre is a mean and needn't be a level. Weight in a distant band can pull a mark far out, and the centre too.", "The shares of the highest filled and the lowest empty state are means over any states that are degenerate with them. Those within 0.3 eV can differ, since a flatter band nearby can outweigh that state.", "The rest of the states lies in shells that aren't named, such as most elements' outer s, or in no orbital, as between the atoms. Most metals' empty p shells aren't projected on, so their neighbours' counts and shares take in part of that weight.", "The d shell of Sc is wide enough to take in part of the neighbours' states, so its weight in the filled states can be too high.", "These states are calculated without spin–orbit coupling, which would split Tl 6p.", "The remaining notes are on the crystal's structure and ground state.", "The gap of a halide in r²SCAN+rVV10 is typically 25 to 35% too narrow, by our tests."], "values": {"filled_shells": {"Tl 6s": {"electrons_per_atom": 1.9, "centre_eV": -3.16, "lower_mark_eV": -5.0, "upper_mark_eV": -0.3}, "Tl 6p": {"electrons_per_atom": 0.8, "centre_eV": null, "lower_mark_eV": null, "upper_mark_eV": -1.0}, "Sc 3d": {"electrons_per_atom": 1.5, "centre_eV": null, "lower_mark_eV": null, "upper_mark_eV": -1.9}, "Cl 3p": {"electrons_per_atom": 5.4, "centre_eV": -2.17, "lower_mark_eV": -4.0, "upper_mark_eV": -0.9}}, "shares_within_0.3_eV_of_the_valence_band_top_percent": {"Cl 3p": 56, "Tl 6s": 39, "Tl 6p": 2, "Sc 3d": 1, "the rest": 1}, "shares_within_0.3_eV_of_the_conduction_band_bottom_percent": {"Sc 3d": 86, "Cl 3p": 7, "Tl 6p": 5, "the rest": 3}, "shares_of_the_highest_filled_state_percent": {"Cl 3p": 57, "Tl 6s": 38, "Sc 3d": 2, "Tl 6p": 2, "the rest": 1}, "shares_of_the_lowest_empty_state_percent": {"Sc 3d": 87, "Cl 3p": 6, "Tl 6p": 5, "the rest": 2}}, "structure": {"cell": {"a": 20.152, "b": 5.016, "c": 7.224, "beta": 105.12}, "sites": [["Tl", "4i", 0.3127, 0, 0.7674], ["Tl", "4i", 0.4192, 0, 0.3629], ["Sc", "2a", 0, 0, 0], ["Cl", "2b", 0, 0.5, 0], ["Cl", "4i", 0.0679, 0, 0.3374], ["Cl", "4i", 0.1098, 0, 0.906], ["Cl", "4i", 0.2755, 0, 0.3242]], "relaxed_in": "r²SCAN+rVV10", "starting_structure": "a calculated one from the Alexandria database"}, "ground_state": {"method": "r²SCAN+rVV10", "program": "our DFT code", "energy_above_hull_meV_per_atom": 53, "magnetic_order": "none"}, "notes_on_the_results": {"notes": ["Part of Tl 6p lies far down, among the s bands, which pull its lower mark down to −14.3 eV, and can pull its centre too, which comes out at −4.52 eV, so neither is given as a value.", "Part of Sc 3d lies far down, among the s bands, which pull its lower mark down to −11.8 eV, and can pull its centre too, which comes out at −3.68 eV, so neither is given as a value."]}, "run_times": {"this_property": ["Our DFT code, r²SCAN+rVV10 single point with density of states (12 atoms, 100 k-points, 1,152-point k-mesh for the density of states): 82 s on 16 vCPUs (Intel Xeon)."]}}